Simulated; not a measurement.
{"formula": "InAlP2", "space_group": "P-4m2", "property": "a dopant's or impurity's charge states, levels and formation energy", "of": {"defect": "Sc on Al's site"}, "series": ["Guests on Al's site in InAlP2 (P-4m2)", "Sc on Al's site in different crystals"], "results": {"r²SCAN": {"method": {"name": "r²SCAN supercell at one k-point, searched from several starting structures in PBEsol, corrected for its size, and set against HSE06's band edges, with the energies of the states that are stable or nearly so from a larger supercell of 96 atoms", "program": "VASP 6.6.1 for the supercells and the alignment of the band edges, and our DFT code for the host's permittivities, gap in HSE06 and competing phases, with our own scripts for the search, the relaxations and the size correction", "known_error": "As it's run here, against 16 measured levels of s and p elements on a site (12 in Si or Ge), this method was 0.09 eV off on average, or 7% of the gap (34% at worst), where guessing mid-gap is 31% off. That passed our mark. It gave no value for 2 more. The tests of the method as it's run here weren't blind: the calculation, and our rules for which values count, were refined after results on those cases had been seen, though nothing was fitted to them. Formation energies were checked only for 8 interstitial 3d metals in Si, and were 0.43 eV (16%) from measured ones on average, and mostly too low.", "formation_energies": "They are VASP's, all lowered by 0.02 eV, which is our DFT code's difference from it on single points at a charge of 0, each with its own elements. That is because VASP's PAW files here are lighter."}, "values": {"host_band_gap_in_HSE06_eV": 2.27, "stable_charges": [0], "transition_levels": [], "formation_energy_with_fermi_level_at_valence_band_top_eV": {"0": 1.31, "-1": 3.67, "-2": 6.5}, "formation_energy_with_fermi_level_in_mid_gap_eV": 1.31, "growth_for_these_energies": {"favours_the_defect": "most", "chemical_potentials_from_elements_at_0_K_eV": {"Sc": -3.39, "Al": -1.49}, "in_equilibrium_with": ["the phases into which the crystal would decompose, in its place", "solid AlP from the Materials Project", "solid ScP from the Materials Project"]}}, "bader_charges": {"method": "Bader's partition of r²SCAN's density in our DFT code, on VASP's structures and spins, in units of e. They are usually much smaller than formal charges.", "by_the_cell's_charge": {"0": {"guest": 1.74, "atom_that_it_replaces": 2.2, "nearest_neighbours": [{"element": "P", "count": 4, "mean_charge": -1.48, "in_the_perfect_crystal": -1.59}]}}}, "second_code": {"method": "Our DFT code repeated the stable states in r²SCAN as single points on VASP's structures and spins, with its own PAW files and its own energies of the elements. It then searched each for a lower electronic state, with the spin free and the atoms held. The structures, the band edges, any change in a larger supercell and any hydrogen-like estimate are taken from the first calculation, so those aren't checked.", "formation_energy_from_the_elements_in_mid_gap": {"VASP_eV": -0.58, "dft_eV": -0.59, "difference_as_percent": -3.1}, "search_by_charge": {"0": "It found no state more than 0.05 eV lower."}}}, "HSE06": {"method": {"name": "HSE06 supercell at one k-point, with the atoms relaxed from where r²SCAN left them after a search in PBEsol, and corrected for its size, with r²SCAN's changes of energy in a larger supercell of 96 atoms", "program": "Our DFT code, after the semilocal runs in VASP 6.6.1, with our own scripts for the search, the relaxations and the size correction", "known_error": "As it's run here, against 18 measured levels of s and p elements on a site (13 in Si or Ge), this method was 0.08 eV off on average, or 9% of the gap (36% at worst), and mostly too high, where guessing mid-gap is 32% off. That passed our mark. The tests of the method as it's run here weren't blind: the calculation, and our rules for which values count, were refined after results on those cases had been seen, though nothing was fitted to them."}, "values": {"host_band_gap_eV": 2.27, "stable_charges": [0], "transition_levels": []}}, "DD-RSH-CAM": {"method": {"name": "DD-RSH-CAM supercell at one k-point, with the atoms relaxed from where r²SCAN left them after a search in PBEsol, and corrected for its size, with r²SCAN's changes of energy in a larger supercell of 96 atoms", "program": "Our DFT code, after the semilocal runs in VASP 6.6.1, with our own scripts for the search, the relaxations and the size correction", "known_error": "As it's run here, against 16 measured levels of s and p elements on a site (13 in Si or Ge), this method was 0.10 eV off on average, or 10% of the gap (42% at worst), and mostly too high, where guessing mid-gap is 31% off. That passed our mark. It gave no value for 2 more. The tests of the method as it's run here weren't blind: the calculation, and our rules for which values count, were refined after results on those cases had been seen, though nothing was fitted to them."}, "values": {"host_band_gap_eV": 2.38, "stable_charges": [0], "transition_levels": []}}}, "agreement": "The functionals r²SCAN, HSE06 and DD-RSH-CAM agree that this defect stays neutral, with no donor or acceptor level. These results aren't independent: the hybrids start from r²SCAN's structures and spins, or from each other's, and try no other charge, and r²SCAN takes HSE06's band edges.", "formation_energy_from_the_elements_in_mid_gap": {"about": "The guest comes from its element at 0 K, and any atom that it replaces returns to its own, so no compound limits their chemical potentials. The Fermi level is in the middle of HSE06's gap, and each method has its own lowest charge there. The elements have r²SCAN's structures and magnetic orders in each method, but for weak moments and moves worth under 0.05 eV, and any change that r²SCAN found in a larger supercell is added in each. Unless it's noted otherwise, the r²SCAN and rev-vdW-DF2 values are VASP's, shifted by our DFT code's difference from it on single points in r²SCAN. The HSE06 value comes from the same code and supercells as its levels, with no dispersion forces. The rev-vdW-DF2 value comes from single points in VASP on r²SCAN's structures and spins, at each charge within 0.5 eV of the lowest in r²SCAN. HSE06's and rev-vdW-DF2's formation energies haven't been checked against measurements. HSE06's value rests on elemental Sc, and a hybrid is poorly suited to a metal with partly filled d bands.", "r²SCAN": {"program": "VASP, shifted towards our DFT code", "charge": 0, "energy_eV": -0.59}, "HSE06": {"program": "our DFT code", "charge": 0, "energy_eV": -0.62, "by_charge_with_fermi_level_at_valence_band_top_eV": {"0": -0.62}}, "rev-vdW-DF2": {"program": "VASP, shifted towards our DFT code", "charge": 0, "energy_eV": -0.35}, "agreement": {"on_the_sign": "they agree", "spread_eV": 0.27, "spread_as_percent_of_the_mean_size": 52}}, "explaining_quantities": {"about": "These are for the first supercell, and the charges that came out stable, except those whose energy is only an estimate. Each functional relaxes from the last one's structure, and stops once it's predicted to gain under 8 meV more (16 in r²SCAN, after its first step), so distances may be a few hundredths of an Å off its own minimum, or still the last one's. One k-point can split bonds that should be equal, by as much as 6% for a soft centre in a narrow gap, and so a splitting of that size doesn't show a real distortion. A guest's move off its site may be false too. Orbitals are Kohn–Sham ones at the supercell's one k-point, which misses the band edges, and count from that functional's own valence-band top with no correction for the cell's charge, so they aren't transition levels. The nearest atoms needn't all be bonded.", "host_band_edges_on_r²SCAN's_structure_with_the_mean_potentials_aligned": {"r²SCAN": {"valence_band_top_eV": 0.0, "conduction_band_bottom_eV": 1.92}, "HSE06": {"valence_band_top_eV": -0.27, "conduction_band_bottom_eV": 2.0}}, "host_static_permittivity_in_r²SCAN_principal_values": [10.9, 10.9, 11.0], "r²SCAN": {"moments_and_shares": "within VASP's atomic spheres", "nearest_atoms_of_the_replaced_atom_Å": {"P": [2.39, 2.39, 2.39, 2.39]}, "by_charge": {"0": {"nearest_atoms_Å": {"P": [2.55, 2.55, 2.55, 2.55]}, "guest_off_its_site_Å": 0.01, "largest_move_of_a_host_atom_Å": 0.17, "the_cell's_moment_μB": 0, "highest_filled_orbital": {"eV": -0.4, "percent_on_the_guest": 3}, "lowest_empty_orbital": {"eV": 2.12, "percent_on_the_guest": 52}}}}, "HSE06": {"moments_and_shares": "Hirshfeld's and Voronoi's, in our DFT code", "nearest_atoms_of_the_replaced_atom_Å": {"P": [2.39, 2.39, 2.39, 2.39]}, "by_charge": {"0": {"nearest_atoms_Å": {"P": [2.53, 2.53, 2.54, 2.54]}, "guest_off_its_site_Å": 0.01, "largest_move_of_a_host_atom_Å": 0.15, "the_cell's_moment_μB": 0, "highest_filled_orbital": {"eV": -0.43, "percent_on_the_guest": 1}, "lowest_empty_orbital": {"eV": 2.55, "percent_on_the_guest": 7}}}}, "DD-RSH-CAM": {"moments_and_shares": "Hirshfeld's and Voronoi's, in our DFT code", "nearest_atoms_of_the_replaced_atom_Å": {"P": [2.39, 2.39, 2.39, 2.39]}, "by_charge": {"0": {"nearest_atoms_Å": {"P": [2.53, 2.53, 2.54, 2.54]}, "guest_off_its_site_Å": 0.01, "largest_move_of_a_host_atom_Å": 0.15, "the_cell's_moment_μB": 0, "highest_filled_orbital": {"eV": -0.43, "percent_on_the_guest": 1}, "lowest_empty_orbital": {"eV": 2.68, "percent_on_the_guest": 5}}}}}, "structure": {"host": {"relaxed_in": "r²SCAN", "relaxed_by": "our DFT code", "cell": {"a": 4.016, "c": 5.694}, "sites": [["In", "1a", 0, 0, 0], ["Al", "1c", 0.5, 0.5, 0.5], ["P", "2g", 0, 0.5, 0.2724]], "starting_structure": "a calculated one, made by putting other elements into a structure from the Materials Project or the Crystallography Open Database and relaxing it with the learned potential PET-OMat"}, "defect_in_r²SCAN": {"supercell_vectors_Å": [[-4.016, -8.033, -5.694], [4.016, -8.033, 5.694], [-8.033, 4.016, 5.694]], "the_16_nearest_atoms_from_the_guest_by_charge_Å": {"0": [["P", 0.0, -2.15, 1.37], ["P", 0.0, 2.15, 1.37], ["P", -2.15, 0.0, -1.37], ["P", 2.15, 0.01, -1.37], ["In", 2.03, -2.02, 2.85], ["In", 2.02, -2.02, -2.87], ["In", -2.03, -2.02, 2.87], ["Al", 0.01, -4.06, 0.0], ["In", 2.03, 2.04, 2.86], ["In", -2.04, -2.02, -2.87], ["In", -2.03, 2.03, -2.88], ["In", -2.04, 2.04, 2.86], ["Al", -0.02, 4.07, 0.0], ["In", 2.03, 2.04, -2.88], ["Al", 4.07, 0.02, 0.0], ["Al", -4.08, 0.0, -0.02]]}}}, "notes": {"on all the methods": ["Charges from +2 to −2 were calculated, in a supercell of 48 atoms whose images lie 10.6 Å apart. There, at one mean-value k-point, away from Γ, VASP relaxed 26 defect structures with PBEsol, and then, with r²SCAN, the best at each charge that the defect held. A relaxation stops, often at its first step in the second functional, once it is predicted to gain under 4 meV more in the first or 8 meV in the second (16 after its first step), and that gain is counted. One that runs out of steps may have up to 50 meV left. The size correction (after Kumagai and Oba) uses a static permittivity of 10.9 to 11.0 by axis. Of the structures in PBEsol, 8 began from random distortions, at charges of 0 and −1. Where PBEsol left other forms near the best there, the lowest few were relaxed in r²SCAN too. That stage found no clearly lower state that is counted.", "An electron that might trap itself beside it wasn't sought.", "Only the nearest neighbours are listed, so longer bonds may be left out.", "Every value leaves out spin–orbit coupling, which in r²SCAN narrows the host's gap by 0.05 eV (3%).", "The host was relaxed with its symmetry kept. On a coarser k-mesh that both codes took, VASP's gap with the supercell's PAW files differs from our DFT code's in HSE06 by +0.003 eV (+0.1%), and in DD-RSH-CAM by +0.011 eV (+0.5%).", "DD-RSH-CAM's share of exact exchange comes from the electronic permittivity in r²SCAN, and wasn't made self-consistent. Fitted to the screening in the random-phase approximation on r²SCAN's bands, its inverse range is 1.22 Å⁻¹.", "The search can still miss a lower structure. In 91 settled defects of a random sample, twelve further random starting structures at each charge that they held lowered the least energy at some Fermi level by over 0.1 eV in 11, in r²SCAN's first supercell. The median of those falls was 0.4 eV (17% of the gap), and the largest 1.9 eV. Counting unstable charges too, 27 of 424 states fell by over 0.1 eV. This record's values include no such further random structures.", "To scale any error here, 0.1 eV is 4.4% of this crystal's gap in HSE06. The tests and other runs of ours that the methods' notes cite mostly used earlier builds of the programs."], "on r²SCAN": ["Aligned by the mean electrostatic potential, HSE06's valence-band top lies 0.27 eV below r²SCAN's, and its conduction-band bottom 0.08 eV above r²SCAN's, whose gap is 1.92 eV with the supercell's settings. Unless it is said below, a deep level stays put while those edges move, so its depth changes by that edge's shift.", "With r²SCAN, VASP also relaxed the states that are stable or nearly so in a larger supercell, of 96 atoms whose images lie 13.9 Å apart, and corrected them likewise. That changed their energies by +0.04 eV at 0 and −0.10 eV at −1. The results include those changes, while the structures are the first cell's. Any other charge takes the change of the nearest one that was repeated. Counting from the valence-band top, the first cell alone gave no level in the gap.", "Where one more hole or electron leaves the structure and the other spins much as they were, the number of such carriers that are taken to move with their band edge grows by at most one, and beyond the stable charges it doesn't fall. ", "The defect is neutral at every Fermi level, with no level in the gap. No negative state was found to be stable in the gap (though the crossing (0/−1) lies only 0.09 eV inside the conduction band).", "At a charge of 0, it has 4 P at 2.55 Å, where Al had 4 P at 2.39 Å.", "These energies put the crystal 14 meV per atom above its competing phases of other formulas, which is within the functional's error, so it is taken as level with them, which narrows the chemical potentials' range or fixes them.", "Where Sc has a partly filled d or f shell, its levels are less sure, since r²SCAN misplaces such a shell.", "With the Fermi level at the valence-band top, the formation energy is 3.08 eV at a charge of +2. By these runs that charge is never stable, and in a larger cell the defect may not keep it.", "At a charge of −2, where it isn't stable, the last carriers may be the band's own, which only so small a cell holds near the defect.", "The chemical potentials rest on energies at 0 K in r²SCAN, by our DFT code, of the elements, the host and any competing phases, each relaxed within its symmetry and searched for lower magnetic states in small cells. Those phases were picked from lists of known and predicted crystals by earlier calculations and learned potentials' estimates, so one may have been missed. Unmeasured cells that seem to be only the host with a little of the guest weren't counted.", "The formation energy depends only on the difference between the two chemical potentials, and other pairs may give the same."], "on HSE06": ["Our DFT code then relaxed the perfect cell and four of the defect's structures in HSE06, on the same lattice. The perfect cell's atoms hardly moved. The valence-band top and the gap of 2.27 eV are HSE06's by our DFT code for the crystal's own cell, whose atoms were relaxed likewise, but on a k-mesh and with its symmetry kept. That hardly changed the gap.", "At each structure's end our DFT code searched for a lower electronic state, with the net spin free. The atoms were held in that search, so it can miss a state that is lower only once they have moved. For the states that count it found none more than 0.03 eV lower.", "With r²SCAN, VASP also relaxed the states that are stable or nearly so in a larger supercell, of 96 atoms whose images lie 13.9 Å apart, and corrected them likewise. That changed their energies by +0.04 eV at 0 and −0.10 eV at −1. HSE06 wasn't run in that cell, and its energies at those charges are given the same changes. Any other charge takes the change of the nearest one that was repeated.", "The defect is neutral at every Fermi level, with no level found in the gap. No positive state was found to be stable in the gap. No negative state was found to be stable in the gap (though the crossing (0/−1) lies only 0.13 eV inside the conduction band).", "Counting from the valence-band top, the study from r²SCAN's energies, in the same gap, has no level in the gap.", "At a charge of 0, it has 4 P at 2.54 Å, where Al had 4 P at 2.39 Å.", "In HSE06 some of the charge is in a band at a charge of −2, so that state is left out.", "The defect's own relaxation in HSE06 gained 0.09 eV at +2, 0.01 eV at 0 and 0.01 eV at −1.", "Where Sc has a partly filled d or f shell, its levels are less sure, since its starting structures and spins come from semilocal functionals, and a hybrid too can misplace such a shell."], "on DD-RSH-CAM": ["Our DFT code then relaxed the perfect cell and four of the defect's structures in DD-RSH-CAM, on the same lattice. The perfect cell's atoms moved by up to 0.01 Å, which gained 0.00 eV, and the defect's structures were given the same moves beforehand. The valence-band top and the gap of 2.38 eV are DD-RSH-CAM's by our DFT code for the crystal's own cell, whose atoms were relaxed likewise, but on a k-mesh and with its symmetry kept. That hardly changed the gap. DD-RSH-CAM's share of exact exchange falls from 100% at short range to 12% at long range, which is the inverse of the crystal's electronic permittivity, and is half way between at 0.4 Å.", "At each structure's end our DFT code searched for a lower electronic state, with the net spin free. The atoms were held in that search, so it can miss a state that is lower only once they have moved. For the states that count it found none more than 0.03 eV lower.", "With r²SCAN, VASP also relaxed the states that are stable or nearly so in a larger supercell, of 96 atoms whose images lie 13.9 Å apart, and corrected them likewise. That changed their energies by +0.04 eV at 0 and −0.10 eV at −1. DD-RSH-CAM wasn't run in that cell, and its energies at those charges are given the same changes. Any other charge takes the change of the nearest one that was repeated.", "The defect is neutral at every Fermi level, with no level found in the gap. No positive state was found to be stable in the gap. No negative state was found to be stable in the gap.", "Counting from the valence-band top, the study from r²SCAN's energies, in HSE06's gap of 2.3 eV, has no level in the gap.", "At a charge of 0, it has 4 P at 2.53 Å, where Al had 4 P at 2.39 Å.", "In DD-RSH-CAM some of the charge is in a band at a charge of −1 and −2, so those are left out.", "The defect's own relaxation in DD-RSH-CAM gained 0.06 eV at +2 and 0.00 eV at 0.", "Where Sc has a partly filled d or f shell, its levels are less sure, since its starting structures and spins come from semilocal functionals, and a hybrid too can misplace such a shell."]}, "run_times": ["HSE06 single point, with a search for lower states, in our DFT code (48 atoms): 66 s on 8 vCPUs (AMD EPYC).", "HSE06 relaxation, with a search for lower states, in our DFT code, 5 runs (48 atoms): 31 to 239 s each on 8 vCPUs (AMD EPYC).", "HSE06 band edges of the host in our DFT code (4 atoms): 3 s on 16 vCPUs (AMD EPYC).", "HSE06 relaxation of the host's own cell in our DFT code (4 atoms): 10 s on 8 vCPUs (Intel Xeon).", "HSE06 band edges of the host in our DFT code (4 atoms): 5 s on 8 vCPUs (AMD EPYC).", "DD-RSH-CAM single point, with a search for lower states, in our DFT code (48 atoms): 85 s on 8 vCPUs (AMD EPYC).", "DD-RSH-CAM relaxation, with a search for lower states, in our DFT code, 5 runs (48 atoms): 56 to 306 s each on 8 vCPUs (AMD EPYC, Intel Xeon).", "DD-RSH-CAM band edges of the host in our DFT code (4 atoms): 5 s on 16 vCPUs (AMD EPYC).", "DD-RSH-CAM relaxation of the host's own cell in our DFT code (4 atoms): 28 s on 8 vCPUs (Intel Xeon).", "DD-RSH-CAM band edges of the host in our DFT code (4 atoms): 12 s on 8 vCPUs (Intel Xeon).", "HSE06 single point of a reference in our DFT code, 2 runs (1 to 2 atoms): 11 to 18 s each on 8 vCPUs (AMD EPYC).", "r²SCAN single point, with a search for lower states, in our DFT code, 2 runs (48 atoms): 29 to 45 s each on 8 vCPUs (AMD EPYC, Intel Xeon).", "r²SCAN single point of a reference in our DFT code, 2 runs (1 to 2 atoms): 7 s each on 8 vCPUs (AMD EPYC, Intel Xeon)."]}